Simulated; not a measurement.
{"material": "amorphous Hf₄₈Al₂₈Si₂₄ oxide", "family": "amorphous high-κ oxides", "design": {"base": "Hf", "second": "Si", "second_percent": 24, "third": "Al", "third_percent": 28, "fourth": null, "fourth_percent": 0, "nitrogen": 0}, "nominal_atomic_percent": {"Al": 9.79, "Hf": 16.78, "O": 65.03, "Si": 8.39}, "method": "One cell of this glass, which learned potentials quenched from the melt and DFT then relaxed. One cell's values scatter about the glass's. Springs kept the hot anions from pairing. So fast a quench leaves more disorder than a real glass has, and the composition may really crystallise or unmix. VASP then calculated the cells in r²SCAN+rVV10 at one k-point, without spin. A cell counts as relaxed if no force is over 0.15 eV/Å. A learned potential proposes how the ions follow a strain or a field, and directions in which it slides are pinned. That can leave one cell's modulus a fifth too high. The moduli are Voigt's averages, an upper bound. Neighbours are counted within 1.32 times the cation's usual distance to its three nearest anions, and their means are over the cations. The mean bond length averages each kind of bond's median. The formation energy is from the elements' crystals and molecules, whose runs had their own cutoff and k-meshes, with no correction. The electrons' responses are plain r²SCAN's. The spectrum is of independent electrons on a finer mesh, with the empty bands raised by HSE06's shift. Tauc's line is fitted where α is 30,000 to 200,000 per cm, and no gap is given where it ends well below the cells' lowest transitions. The index is at 633 nm, from ε∞ in a finite field, with that spectrum's dispersion.", "check_against_measurements": {"summary": "Against measurements on dense films and bulk glasses of oxides and oxynitrides, this method's mean error, and its root-mean-square error in a change, were: density 1% low and 5% (45 cases); Young's modulus 18% low and 21% (29 cases); index 1% high and 3% (34 cases); dielectric constant κ 3% low and 37% (76 cases); Tauc gap 13% low and 23% (31 cases, and 1 with no value). Over amorphous materials of all sorts, they were 1% high and 2% for 50 bond lengths, and 1% high and 13% for 53 coordination numbers. No formation energy or thermal conductivity was compared.", "properties": {"density": {"bar": "met", "least_change_taken_as_resolved": "12%"}, "Young's modulus": {"bar": "missed, with an error in a change of 21% (23% among films), against a bar of 11% and 64% for predicting no change", "least_change_taken_as_resolved": "26%"}, "refractive index": {"bar": "missed, with an error in a change of 4.1% among films, against a bar of 3.5% and 19% for predicting no change", "least_change_taken_as_resolved": "7%"}, "dielectric constant κ": {"bar": "missed, with an error in a change of 37% (45% among films), against a bar of 15% and 90% for predicting no change", "least_change_taken_as_resolved": "57%"}, "Tauc gap": {"bar": "missed, with an error in a change of 23%, against a bar of 9% and 39% for predicting no change", "least_change_taken_as_resolved": "26%"}, "mean bond length": {"bar": "missed, with an error in a change of 2.7% among films, against a bar of 2% and 22% for predicting no change", "least_change_taken_as_resolved": "4%"}, "mean coordination number": {"bar": "missed, with an error in a change of 13% (15% among films), against a bar of 10% and 69% for predicting no change", "least_change_taken_as_resolved": "17%"}}}, "atoms_in_the_cell": {"Al": 10, "Hf": 17, "O": 67, "Si": 9}, "density_g_per_cm3": 6.183, "youngs_modulus_gpa": 136.187, "mean_coordination": 5.222, "mean_bond_length_angstrom": 1.944, "formation_energy_ev_per_atom": -3.393, "static_dielectric_constant": 11.534, "refractive_index": 1.848, "tauc_gap_ev": 5.879, "bulk_modulus_gpa": 121.566, "shear_modulus_gpa": 51.85, "electronic_dielectric_constant": 3.339, "hse06_gap_between_levels_at_gamma_ev": 5.514, "failures": [], "structure_from_the_learned_potential": {"cubic_cell_side_angstrom": 10.757, "positions_angstrom": {"Al": [[1.556, 7.216, 2.282], [1.67, 0.878, 5.498], [0.621, 3.626, 6.721], [4.289, 9.63, 6.703], [2.343, 5.791, 5.259], [9.872, 8.978, 1.355], [7.116, 10.139, 6.971], [0.755, 8.921, 10.014], [9.261, 1.464, 5.883], [2.254, 8.776, 4.458]], "Hf": [[5.658, 8.72, 4.239], [4.223, 9.291, 1.577], [3.703, 4.708, 0.851], [7.783, 0.646, 1.956], [0.903, 6.739, 7.864], [7.682, 3.792, 6.65], [6.929, 6.422, 1.701], [10.124, 6.286, 4.718], [0.289, 1.413, 2.817], [4.086, 1.53, 3.067], [8.601, 8.224, 9.078], [9.208, 1.712, 8.813], [6.991, 6.917, 6.546], [7.389, 3.506, 3.38], [10.183, 9.442, 6.385], [5.872, 5.408, 9.215], [10.038, 4.459, 2.114]], "O": [[2.498, 6.53, 6.809], [0.027, 2.563, 9.63], [7.411, 9.949, 3.494], [1.691, 2.389, 6.366], [5.893, 5.144, 3.006], [1.266, 9.787, 5.516], [10.047, 0.467, 7.57], [6.457, 10.243, 0.717], [4.839, 3.694, 9.895], [9.621, 9.327, 10.432], [10.74, 8.717, 8.342], [8.566, 5.674, 6.196], [8.395, 8.501, 7.093], [4.112, 6.275, 9.074], [5.574, 0.324, 6.765], [0.826, 4.625, 8.279], [4.423, 2.532, 7.628], [8.554, 8.041, 2.112], [7.558, 7.58, 4.42], [9.688, 10.522, 2.186], [4.126, 8.374, 10.649], [1.643, 7.103, 4.234], [1.161, 1.26, 1.055], [3.639, 4.874, 4.594], [3.217, 0.362, 6.45], [9.006, 2.287, 2.418], [0.731, 4.964, 5.531], [10.665, 7.412, 6.299], [0.637, 8.204, 1.016], [6.364, 1.906, 2.619], [8.044, 1.151, 10.535], [3.832, 8.84, 5.171], [5.577, 7.886, 2.41], [10.751, 6.232, 2.667], [6.275, 4.09, 5.071], [10.243, 4.802, 10.694], [9.69, 6.451, 8.824], [2.795, 6.151, 1.725], [2.199, 1.022, 3.74], [7.301, 10.077, 8.815], [1.913, 7.578, 9.447], [10.628, 1.072, 4.857], [8.206, 6.702, 10.744], [6.848, 7.178, 8.607], [3.874, 3.197, 2.04], [9.87, 8.614, 4.33], [5.457, 1.096, 9.603], [7.988, 4.665, 1.653], [2.581, 8.784, 2.678], [9.727, 3.008, 6.966], [8.404, 10.642, 5.884], [6.205, 5.1, 7.27], [3.888, 8.816, 8.12], [9.076, 4.732, 3.887], [2.033, 4.239, 10.617], [7.924, 4.456, 9.257], [0.67, 3.328, 2.774], [5.421, 6.665, 5.157], [1.843, 10.234, 10.071], [5.573, 5.782, 0.474], [3.595, 0.427, 1.153], [4.867, 10.335, 3.264], [8.079, 2.511, 5.067], [2.967, 1.811, 9.777], [7.565, 2.12, 7.788], [6.056, 8.841, 6.31], [4.558, 2.044, 4.935]], "Si": [[8.942, 5.496, 9.912], [4.41, 2.279, 9.233], [2.343, 0.762, 0.103], [6.724, 0.248, 10.057], [5.192, 5.197, 4.506], [8.438, 8.692, 3.622], [3.564, 7.779, 9.269], [0.724, 3.984, 9.799], [4.434, 1.47, 6.412]]}}, "structure_relaxed_by_dft": {"cubic_cell_side_angstrom": 10.752, "positions_angstrom": {"Al": [[1.556, 7.209, 2.282], [1.673, 0.877, 5.496], [0.623, 3.63, 6.727], [4.292, 9.624, 6.697], [2.332, 5.79, 5.262], [9.866, 8.966, 1.355], [7.112, 10.147, 6.965], [0.752, 8.911, 10.01], [9.248, 1.462, 5.898], [2.257, 8.777, 4.452]], "Hf": [[5.662, 8.719, 4.239], [4.225, 9.282, 1.577], [3.724, 4.716, 0.85], [7.781, 0.652, 1.955], [0.889, 6.74, 7.86], [7.682, 3.796, 6.64], [6.935, 6.42, 1.709], [10.111, 6.289, 4.715], [0.292, 1.412, 2.831], [4.097, 1.524, 3.053], [8.597, 8.226, 9.064], [9.197, 1.728, 8.81], [6.993, 6.918, 6.544], [7.381, 3.501, 3.373], [10.178, 9.445, 6.374], [5.879, 5.41, 9.212], [10.025, 4.457, 2.115]], "O": [[2.491, 6.524, 6.813], [0.031, 2.564, 9.635], [7.403, 9.951, 3.485], [1.689, 2.389, 6.362], [5.905, 5.146, 3.011], [1.273, 9.779, 5.52], [10.02, 0.463, 7.574], [6.447, 10.232, 0.718], [4.846, 3.696, 9.895], [9.611, 9.319, 10.428], [10.732, 8.713, 8.34], [8.568, 5.674, 6.189], [8.392, 8.497, 7.082], [4.113, 6.262, 9.078], [5.569, 0.326, 6.756], [0.831, 4.626, 8.278], [4.417, 2.535, 7.624], [8.543, 8.033, 2.115], [7.565, 7.591, 4.434], [9.682, 10.508, 2.195], [4.13, 8.369, 10.64], [1.646, 7.102, 4.235], [1.161, 1.278, 1.066], [3.632, 4.88, 4.59], [3.215, 0.36, 6.443], [8.996, 2.287, 2.416], [0.717, 4.966, 5.532], [10.654, 7.418, 6.293], [0.634, 8.187, 1.012], [6.35, 1.892, 2.626], [8.028, 1.159, 10.53], [3.834, 8.836, 5.164], [5.574, 7.879, 2.411], [0.001, 6.227, 2.664], [6.267, 4.077, 5.074], [10.251, 4.809, 10.693], [9.683, 6.446, 8.807], [2.812, 6.162, 1.726], [2.196, 1.01, 3.735], [7.288, 10.067, 8.811], [1.908, 7.569, 9.445], [10.621, 1.056, 4.874], [8.196, 6.683, 10.734], [6.841, 7.177, 8.606], [3.885, 3.197, 2.034], [9.879, 8.611, 4.318], [5.452, 1.099, 9.601], [7.979, 4.651, 1.64], [2.569, 8.786, 2.672], [9.725, 3.014, 6.978], [8.395, 10.635, 5.868], [6.213, 5.099, 7.267], [3.878, 8.812, 8.115], [9.049, 4.75, 3.871], [2.045, 4.238, 10.62], [7.943, 4.425, 9.238], [0.659, 3.328, 2.801], [5.434, 6.662, 5.154], [1.834, 10.23, 10.08], [5.58, 5.789, 0.472], [3.598, 0.43, 1.153], [4.865, 10.327, 3.262], [8.1, 2.524, 5.056], [2.959, 1.816, 9.773], [7.564, 2.09, 7.75], [6.053, 8.838, 6.316], [4.554, 2.044, 4.924]], "Si": [[8.947, 5.485, 9.899], [4.405, 2.283, 9.231], [2.339, 0.767, 0.11], [6.715, 0.246, 10.052], [5.188, 5.191, 4.509], [8.439, 8.704, 3.622], [3.558, 7.77, 9.263], [0.738, 3.983, 9.799], [4.428, 1.474, 6.405]]}}, "run_times": ["melt and quench on the learned potential PET-MAD-S 1.6 (with VASP's single points, to correct its pressure), 6 runs (100 to 103 atoms): 4,401 to 7,474 s each on 4 vCPUs (AMD EPYC, Intel Xeon).", "r²SCAN+rVV10 relaxation in VASP, 6 runs (100 to 103 atoms): 215 to 865 s each on 16 vCPUs (AMD EPYC, Intel Xeon).", "r²SCAN response to a field in VASP, 4 runs (100 to 103 atoms): 616 to 1,407 s each on 16 vCPUs (Intel Xeon).", "r²SCAN+rVV10 force constants in VASP, 4 runs (100 to 103 atoms): 486 to 785 s each on 16 vCPUs (AMD EPYC, Intel Xeon).", "r²SCAN+rVV10 elastic constants in VASP, 6 runs (100 to 103 atoms): 733 to 3,437 s each on 16 vCPUs (AMD EPYC).", "HSE06 levels in VASP, 4 runs (100 to 103 atoms): 182 to 213 s each on 16 vCPUs (AMD EPYC, Intel Xeon).", "r²SCAN optical spectrum in VASP, 4 runs (100 to 103 atoms): 485 to 897 s each on 16 vCPUs (AMD EPYC, Intel Xeon)."]}